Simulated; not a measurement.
{"property": "formation energy and charge levels of a defect in a 2D semiconductor or insulator", "host": "monolayer WS₂ (2H)", "formula": "WS2", "defect": "an adatom of Os", "symbol": "Os_ad", "series": ["Adatoms on monolayer WS₂, with what is put in changing", "Monolayers with Os as an adatom, with the host changing"], "method": "Plane-wave PAW DFT in our DFT code, on a free-standing monolayer that repeats only in its plane, with no symmetry and no vibrations. r²SCAN+rVV10 made 103 rough relaxations in a cell of 48 sites at one k-point, from different sites, remade bonds, random moves and net spins, and from the lowest neutral shapes among 120 relaxations in a learned potential. The search had no starts from the learned potential PET-MAD. In 3,051 other cases its starts gave a neutral form over 0.1 eV (4% of a typical gap) below the other first starts' in 1.0%, and such a form of another defect in 2.4%. That test covered only neutral states. r²SCAN+rVV10 relaxed the lowest few at each charge in the main cell of 108 sites at Γ, and HSE06, which has no dispersion here, relaxed the lowest few of those, and each charge's shape at the next. r²SCAN+rVV10 also tried HSE06's lowest. rev-vdW-DF2 relaxed only r²SCAN+rVV10's lowest, or failing that HSE06's. Each of these three functionals has its own lattice, which is held. Forces were brought under 0.025 eV/Å. The charges from −2 to +2 were tried. The screened hybrid is a single point on HSE06's structure. It is r²SCAN with a share of exact exchange that follows the sheet's calculated screening, from 7% at short range to 100% at long range. Spin–orbit coupling is only in the values that name it, which are single points with any moment along the normal. Each listed charge's lowest state in the main cell was tested by our DFT code's search for lower electronic states. A charged cell is corrected to a lone defect by our own form of the dielectric-slab correction (after Komsa and others, Phys. Rev. X 4, 031044), with r²SCAN+rVV10's static polarisabilities and the far atoms' potentials.", "lab_check_and_known_error": "This kind missed its lab check for levels, sites and ionisation energies, and passed it for the type of doping. The levels were measured by tunnelling in Mo and W dichalcogenides on substrates, while these sheets are free, and are themselves uncertain by 0.1 to 0.35 eV. With spin–orbit shifts added, HSE06's one-electron levels missed 21 measured depths by 0.30 eV on average (14% of the gap, against a mark of 10%), mostly by being shallower, and ordered 87% of clearly different pairs rightly. Its charge transition levels missed 12 by 0.29 eV (15%), the screened hybrid's by 0.27 (14%), and both ordered only 55% rightly. HSE06 had the measured type of doping in 24 of 26 cases, and the site, shape or spin in 10 of 14, some of them measured on thicker crystals, and two hosts' ionisation energies missed by 3% on average. Before doubtful measurements were set aside those were 25 of 29, 10 of 15 and, for three hosts, 6%. No formation energy was checked against a measurement. In r²SCAN+rVV10, and mostly in Mo and W dichalcogenides, a cell about twice as large moved formation energies and levels by 0.02 eV on average (under 1% of the mean energy or gap), though a shallow carrier's can move by 0.2. In that functional VASP repeated 49 formation energies to 0.02 eV on average (0.7% of their mean size), and 99 levels to under 0.01 eV (0.3% of the gap). In 59 cases from across this kind, a search with three times the starts found an HSE06 state that was over 0.1 eV lower (4% of a typical gap) at 10 of 195 charges, by up to 0.85 eV, though at none in a Mo or W dichalcogenide.", "definitions": "A defect counts as named while its guests stay near their sites and no other atom leaves its own by most of a bond. Other defects of the same atoms, such as swaps, weren't searched in full. Charge transition levels are thermodynamic, between the lowest shapes and spins found at each charge, and include the weakly screened energy of charging a sheet in vacuum. Of the band gaps, only the screened hybrid's and G₀W₀'s have that energy too, so a level just beyond another method's edge (a negative depth) can be inside a free sheet's gap. The screened hybrid's depths can be a few tenths of an eV too large, as its gap is mostly wider than G₀W₀'s and lacks spin–orbit coupling. A substrate or a dielectric would narrow the gap, and make donors and acceptors shallower. A carrier spreads over the cell if its mean weight on the outer half of the atoms is over 60% of that on all. A charge that is only such a carrier isn't counted, and a method that doesn't hold a charge has no value for its levels. A defect that is positive at mid-gap acts as a donor, and one that is negative as an acceptor, while a neutral one may still be a deep trap. There two charges are given where a level lies within 0.1 eV, and a neutral defect's spread carrier counts as given up. The screening length is 2π times the in-plane polarisability. One-electron levels are Kohn–Sham eigenvalues above that method's valence band, aligned by the far atoms with no charge correction. They're among the ten bands on either side of the last filled one, less those that spread over the cell. Without spin or spin–orbit coupling each holds two electrons. HSE06's solid reservoirs have r²SCAN+rVV10's cells, which are scaled to its own minimum unless they hold layers, chains or molecules. In a limit that is rich in one of the host's elements, the monolayer sets the other's, and no further compound is considered. A method in which the monolayer is unstable against its elements has no such limits. Heights count from the bent sheet, and nearest atoms are in Å from the defect's middle, with z along the normal. Moments are Hirshfeld's. A small v is a vacancy.", "notes": ["HSE06 suits metals poorly, so its formation energies that rest on metallic Os are less sure, though the levels don't rest on that. In HSE06, r²SCAN+rVV10 and rev-vdW-DF2 that metal has a cohesion of about 7.5, 8.6 and 8.7 eV an atom.", "In HSE06 the level to the charge +2 lies well inside the valence band, and isn't listed.", "In HSE06 the level to the charge -2 lies well inside the conduction band, and isn't listed."], "host_values": {"lattice_constants_Å": {"HSE06": [3.159], "r²SCAN+rVV10": [3.17], "rev-vdW-DF2": [3.173]}, "bonds_in_HSE06_Å": {"W–S": [2.4]}, "band_gap_eV": {"HSE06": 2.36, "screened hybrid": 2.93, "r²SCAN+rVV10": 1.97, "rev-vdW-DF2": 1.86, "r²SCAN+rVV10 with spin–orbit coupling": 1.71, "G₀W₀ from r²SCAN, on HSE06's structure": 2.7}, "valence_band_from_the_vacuum_eV": {"HSE06": -6.11, "screened hybrid": -6.43, "r²SCAN+rVV10": -5.95, "rev-vdW-DF2": -5.93, "r²SCAN+rVV10 with spin–orbit coupling": -5.72}, "static_screening_length_in_r²SCAN+rVV10_Å": 37.7, "formation_energy_eV_per_formula_unit": {"HSE06": -2.74, "r²SCAN+rVV10": -2.55, "rev-vdW-DF2": -2.49}}, "formation_energy_when_neutral_eV": {"from hcp Os": {"HSE06": 5.81, "r²SCAN+rVV10": 6.08, "rev-vdW-DF2": 5.99}}, "energy_released_as_the_free_neutral_atom_joins_the_sheet_eV": {"HSE06": 1.64, "r²SCAN+rVV10": 2.48, "rev-vdW-DF2": 2.72}, "charge_with_the_Fermi_level_at_mid_gap": {"HSE06": "0", "screened hybrid": "0", "r²SCAN+rVV10": "0", "rev-vdW-DF2": "0"}, "charges_stable_within_the_gap": {"HSE06": [1, 0, -1], "screened hybrid": [1, 0, -1]}, "charge_transition_levels": [{"transition": "(+1/0)", "from_the_vacuum_eV": {"HSE06": -5.41, "screened hybrid": -5.52, "r²SCAN+rVV10": -5.57, "rev-vdW-DF2": -5.74, "r²SCAN+rVV10 with spin–orbit coupling": -5.54}, "above_the_valence_band_eV": {"HSE06": 0.7, "screened hybrid": 0.91, "r²SCAN+rVV10": 0.38, "rev-vdW-DF2": 0.19, "r²SCAN+rVV10 with spin–orbit coupling": 0.18}, "below_the_conduction_band_eV": {"HSE06": 1.66, "screened hybrid": 2.01, "r²SCAN+rVV10": 1.59, "rev-vdW-DF2": 1.67, "r²SCAN+rVV10 with spin–orbit coupling": 1.53}}, {"transition": "(0/-1)", "from_the_vacuum_eV": {"HSE06": -4.12, "screened hybrid": -4.21, "r²SCAN+rVV10": -4.28, "rev-vdW-DF2": -4.49, "r²SCAN+rVV10 with spin–orbit coupling": -4.25}, "above_the_valence_band_eV": {"HSE06": 2.0, "screened hybrid": 2.22, "r²SCAN+rVV10": 1.67, "rev-vdW-DF2": 1.44, "r²SCAN+rVV10 with spin–orbit coupling": 1.47}, "below_the_conduction_band_eV": {"HSE06": 0.37, "screened hybrid": 0.71, "r²SCAN+rVV10": 0.3, "rev-vdW-DF2": 0.43, "r²SCAN+rVV10 with spin–orbit coupling": 0.24}}], "agreement_of_the_methods": "HSE06, r²SCAN+rVV10 and rev-vdW-DF2 agree on the sign of the formation energy from the elements, and span 0.27 eV, or 4% of the largest. HSE06, screened hybrid, r²SCAN+rVV10 and rev-vdW-DF2 agree on its charge at mid-gap. From the vacuum, the 4 functionals' (+1/0) levels span 0.33 eV, or 14% of HSE06's gap. From the vacuum, the 4 functionals' (0/-1) levels span 0.37 eV, or 16% of HSE06's gap.", "states": [{"charge": 1, "method": "HSE06", "net_spin_μB": 3, "structure": "One Os lies 1.29 Å beyond the sheet's outer plane of atoms, in line with a site of W along the normal, with 3 S at 2.28 Å and 1 W at 2.87 Å.", "largest_moments_μB": ["Os 2.07", "S 0.11", "S 0.11", "S 0.11", "W 0.11", "W 0.05", "W 0.05"], "Bader_charges_e": ["Os +0.49"], "one_electron_levels_in_the_gap_eV": {"HSE06": ["1.70: up, empty, 45% on Os, 29% on S, 27% on W", "1.53: down, empty, 39% on S, 32% on Os, 30% on W", "1.75 (×2): down, empty, 36% on Os, 33% on W, 31% on S"], "r²SCAN+rVV10 with spin–orbit coupling": ["0.75: empty", "0.93 (×2): empty", "1.00: empty"]}, "charge_correction_eV": 0.88, "nearest_atoms": ["Os 0.00 0.00 2.87", "S 0.00 1.88 1.58", "S -1.63 -0.94 1.58", "S 1.63 -0.94 1.58", "W 0.00 0.00 0.00"], "next_states_found": [{"higher_by_eV": {"HSE06": 0.35}, "net_spin_μB": 1, "structure": "One Os lies 1.25 Å beyond the sheet's outer plane of atoms, in line with a site of W along the normal, with 3 S at 2.26 Å and 1 W at 2.81 Å."}]}, {"charge": 0, "method": "HSE06", "net_spin_μB": 2, "structure": "One Os lies 1.14 Å beyond the sheet's outer plane of atoms, in line with a site of W along the normal, with 3 S at 2.23 Å and 1 W at 2.67 Å.", "largest_moments_μB": ["Os 1.33", "W 0.33"], "Bader_charges_e": ["Os +0.31"], "one_electron_levels_in_the_gap_eV": {"HSE06": ["0.36 (×3): up, filled, 36% on Os, 33% on W, 31% on S", "2.19: up, empty, 44% on Os, 28% on S, 27% on W", "0.13 (×2): down, filled, 43% on Os, 30% on S, 28% on W", "0.63: down, filled, 38% on S, 33% on W, 28% on Os", "1.90 (×2): down, empty, 38% on W, 31% on Os, 31% on S"], "r²SCAN+rVV10 with spin–orbit coupling": ["0.05: filled", "0.19: filled", "0.28 (×2): filled", "0.39: filled", "1.09: empty", "1.15: empty", "1.45: empty"]}, "nearest_atoms": ["Os 0.00 0.00 2.76", "S 1.70 -0.98 1.70", "S -1.70 -0.98 1.70", "S 0.00 1.96 1.70", "W 0.00 0.00 0.09"], "next_states_found": [{"higher_by_eV": {"HSE06": 0.45}, "net_spin_μB": 4, "structure": "One Os lies 1.41 Å beyond the sheet's outer plane of atoms, in line with a site of W along the normal, with 3 S at 2.31 Å and 1 W at 2.98 Å."}]}, {"charge": -1, "method": "HSE06", "net_spin_μB": 1, "structure": "One Os lies 1.10 Å beyond the sheet's outer plane of atoms, in line with a site of W along the normal, with 3 S at 2.17 and 2.21 (×2) Å and 1 W at 2.66 Å.", "largest_moments_μB": ["Os 0.69", "W 0.16"], "Bader_charges_e": ["Os +0.17"], "one_electron_levels_in_the_gap_eV": {"HSE06": ["0.28 (×2): up, filled, 42% on Os, 31% on S, 27% on W", "0.75: up, filled, 38% on S, 31% on Os, 31% on W", "0.84: up, filled, 39% on Os, 32% on W, 29% on S", "1.06: up, filled, 38% on Os, 33% on W, 29% on S", "0.45: down, filled, 47% on Os, 30% on S, 23% on W", "0.52: down, filled, 49% on Os, 29% on S, 21% on W", "0.88: down, filled, 39% on S, 31% on W, 30% on Os", "1.26: down, filled, 36% on Os, 35% on W, 29% on S", "2.15: down, empty, 39% on W, 32% on S, 29% on Os"], "r²SCAN+rVV10 with spin–orbit coupling": ["0.05: filled", "0.14: filled", "0.23: filled", "0.33: filled", "0.58: filled", "0.62: filled", "0.71: filled", "0.88: filled", "1.02: filled", "1.37: empty"]}, "charge_correction_eV": 0.77, "nearest_atoms": ["Os 0.00 0.00 2.70", "S -1.66 -0.97 1.70", "S 0.07 1.96 1.70", "S 1.73 -0.94 1.71", "W 0.01 0.00 0.05"], "next_states_found": [{"higher_by_eV": {"HSE06": 0.47}, "net_spin_μB": 3, "structure": "One Os lies 1.23 Å beyond the sheet's outer plane of atoms, in line with a site of W along the normal, with 3 S at 2.24 Å and 1 W at 2.75 Å."}]}], "lowest_neutral_shapes_of_the_search": [{"method": "r²SCAN+rVV10, roughly, in the small cell", "above_the_lowest_eV": 0.0, "net_spin_μB": 2, "structure": "One Os lies 1.11 Å beyond the sheet's outer plane of atoms, in line with a site of W along the normal, with 3 S at 2.22 Å and 1 W at 2.66 Å."}, {"method": "r²SCAN+rVV10, roughly, in the small cell", "above_the_lowest_eV": 0.41, "net_spin_μB": 4, "structure": "One Os lies 1.36 Å beyond the sheet's outer plane of atoms, in line with a site of W along the normal, with 3 S at 2.29 Å and 1 W at 2.94 Å."}, {"method": "r²SCAN+rVV10, roughly, in the small cell", "above_the_lowest_eV": 1.01, "net_spin_μB": 2, "structure": "One Os lies 0.83 Å beyond the sheet's outer plane of atoms, in a hollow, with 3 S at 2.18 Å and 3 W at 2.95 and 2.99 (×2) Å."}], "run_times": ["r²SCAN+rVV10 single point in our DFT code (48 atoms): 13 s on 4 vCPUs (AMD EPYC).", "r²SCAN+rVV10 rough relaxations of the search, up to eight in turn, in our DFT code, 17 runs (49 atoms): 52 to 3,269 s each on 4 vCPUs (AMD EPYC 9755).", "relaxations with a learned potential, and not DFT (49 atoms): 2 s on one shared H100.", "r²SCAN+rVV10 single point in our DFT code, 7 runs (108 to 109 atoms): 25 to 150 s each on 16 vCPUs (AMD EPYC, AMD EPYC 9755).", "r²SCAN+rVV10 relaxation in our DFT code, 13 runs (109 atoms): 102 to 611 s each on 16 vCPUs (AMD EPYC 9755, Intel Xeon 6975P-C, Intel Xeon Platinum 8488C).", "HSE06 single point in our DFT code (108 atoms): 15 s on one H200.", "HSE06 relaxation in our DFT code, 10 runs (109 atoms): 12 to 40 s each on one H100.", "HSE06 search for a lower electronic state in our DFT code, 5 runs (109 atoms): 29 to 61 s each on one H100.", "r²SCAN+rVV10 search for a lower electronic state in our DFT code, 5 runs (109 atoms): 295 to 671 s each on 16 vCPUs (AMD EPYC 9755).", "screened hybrid single point in our DFT code (108 atoms): 26 s on one H100.", "screened hybrid single point with a search for a lower electronic state in our DFT code, 5 runs (109 atoms): 52 to 153 s each on one H100.", "rev-vdW-DF2 single point in our DFT code (108 atoms): 19 s on 16 vCPUs (AMD EPYC).", "rev-vdW-DF2 relaxation with a search for a lower electronic state in our DFT code, 5 runs (109 atoms): 104 to 476 s each on 16 vCPUs (AMD EPYC 9755).", "r²SCAN+rVV10 spin–orbit single point in our DFT code (108 atoms): 12 s on one H200.", "r²SCAN+rVV10 spin–orbit single point with a search for a lower electronic state in our DFT code, 5 runs (109 atoms): 23 to 38 s each on one H100."]}